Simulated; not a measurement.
{"series": "H that takes the H off one passivated site (at H112, a dangling bond on Ge, backed by two Ge and one Si) in a stack of SiO₂ on relaxed Si₀.₂₅Ge₀.₇₅(001), by that H", "what_changes": "that H", "about": "These values are gathered from the members' own records, and the series may have further members that aren't given here. A pair of members is compared in the methods that have both. The methods disagree on it if two put it in opposite orders, each by more than any stated margin, and it's otherwise too close to tell if one is within that margin. Signs are counted likewise. A percentage is null where the mean size is within the margin. Agreement between methods doesn't show that they're right.", "quantities": [{"quantity": "the barrier from the start, in eV", "methods_and_checks": ["Plane-wave PAW DFT, with waves that fade out about a cutoff of 510 eV and end at 561, the one k-point (¼, ¼, ¼) and 0.01 eV of Gaussian smearing. A learned potential proposed each route, and r²SCAN and HSE06 each relaxed its ends and its elastic band, unless a member's note says otherwise. The other hybrids are single points on HSE06's path, and the other functionals on r²SCAN's. Each member has its own lowest route, so the partner atoms can differ, as well as what the series changes. A route has a start and an end. Each is this route's own local minimum, with the reactants or the products side by side, and their lowest form can lie well under it. A site alone was relaxed once from the clean stack's structure, with no search for lower forms. Against 10 measured activation energies of H₂'s reaction with dangling bonds and of the H's loss, with zero-point terms, HSE06 was 0.35 eV off on average (16% of their size). That missed our marks, but beat predicting no change between like cases. The others' mean misses were: HISS 0.36 eV (17%), r²SCAN 0.39 eV (18%). At the Si and Ge of a channel, its barriers counted from H₂ in the gas were on average 0.33 eV too low (21%), and its energies to free an H atom 0.48 eV too high (18%). Some of the measured barriers count from H₂ dissolved in the oxide, which could move that first error by 0.1 eV (6%) either way. Those are all in Si, SiGe, SiC or SiO₂, and no other material's, passivant's or step's energy was checked. For SiO₂ on relaxed Si₀.₂₅Ge₀.₇₅(001), the HSE06 barrier for electrons from Si₀.₂₅Ge₀.₇₅ into amorphous SiO₂, as a mean over its interfaces, is 0.81 eV (26%) under one laboratory's measurement. On SiO₂ on relaxed Si₀.₂₅Ge₀.₇₅(001): The alloy's order has two planes of pure Ge and two of half Ge in turn, which a trend with depth will follow."], "members": [{"member": "H in a bond of the channel, with the charge +1", "note": "The step is Ge–H + H in a bond of the channel → bare Ge + H₂, in a cell of charge +1. In r²SCAN another route's start, with the reactants placed otherwise, lies 0.10 eV under this one's, so the barrier from there is that much higher.", "HSE06": 0.96, "HISS": 1.09, "r²SCAN": 0.96}, {"member": "a proton on an anion", "note": "The step is Ge–H + H on an anion → bare Ge + H₂, in a cell of charge +1.", "HSE06": 0.44, "HISS": 0.53, "r²SCAN": 0.35}], "agreement": {"margin": 0.05, "all methods": {"on_each_member's_sign": {"agree": 2, "disagree": 0}, "on_each_pair's_order": {"agree": 1, "disagree": 0}}, "HISS against HSE06": {"on_each_member's_sign": {"agree": 2, "disagree": 0}, "on_each_pair's_order": {"agree": 1, "disagree": 0}, "mean_difference": 0.11, "mean_absolute_difference_as_percent_of_the_mean_size": 15.7, "mean_absolute_difference_in_changes_between_members_as_percent_of_their_mean_size": 7.7}, "r²SCAN against HSE06": {"on_each_member's_sign": {"agree": 2, "disagree": 0}, "on_each_pair's_order": {"agree": 1, "disagree": 0}, "mean_difference": -0.045, "mean_absolute_difference_as_percent_of_the_mean_size": 6.4, "mean_absolute_difference_in_changes_between_members_as_percent_of_their_mean_size": 17.3}}}, {"quantity": "the reverse barrier, in eV", "methods_and_checks": ["Plane-wave PAW DFT, with waves that fade out about a cutoff of 510 eV and end at 561, the one k-point (¼, ¼, ¼) and 0.01 eV of Gaussian smearing. A learned potential proposed each route, and r²SCAN and HSE06 each relaxed its ends and its elastic band, unless a member's note says otherwise. The other hybrids are single points on HSE06's path, and the other functionals on r²SCAN's. Each member has its own lowest route, so the partner atoms can differ, as well as what the series changes. A route has a start and an end. Each is this route's own local minimum, with the reactants or the products side by side, and their lowest form can lie well under it. A site alone was relaxed once from the clean stack's structure, with no search for lower forms. Against 10 measured activation energies of H₂'s reaction with dangling bonds and of the H's loss, with zero-point terms, HSE06 was 0.35 eV off on average (16% of their size). That missed our marks, but beat predicting no change between like cases. The others' mean misses were: HISS 0.36 eV (17%), r²SCAN 0.39 eV (18%). At the Si and Ge of a channel, its barriers counted from H₂ in the gas were on average 0.33 eV too low (21%), and its energies to free an H atom 0.48 eV too high (18%). Some of the measured barriers count from H₂ dissolved in the oxide, which could move that first error by 0.1 eV (6%) either way. Those are all in Si, SiGe, SiC or SiO₂, and no other material's, passivant's or step's energy was checked. For SiO₂ on relaxed Si₀.₂₅Ge₀.₇₅(001), the HSE06 barrier for electrons from Si₀.₂₅Ge₀.₇₅ into amorphous SiO₂, as a mean over its interfaces, is 0.81 eV (26%) under one laboratory's measurement. On SiO₂ on relaxed Si₀.₂₅Ge₀.₇₅(001): The alloy's order has two planes of pure Ge and two of half Ge in turn, which a trend with depth will follow."], "members": [{"member": "H in a bond of the channel, with the charge +1", "note": "The step is Ge–H + H in a bond of the channel → bare Ge + H₂, in a cell of charge +1. In r²SCAN another route's start, with the reactants placed otherwise, lies 0.10 eV under this one's, so the barrier from there is that much higher.", "HSE06": 0.77, "HISS": 0.79, "r²SCAN": 0.82}, {"member": "a proton on an anion", "note": "The step is Ge–H + H on an anion → bare Ge + H₂, in a cell of charge +1.", "HSE06": 0.26, "HISS": 0.24, "r²SCAN": 0.35}], "agreement": {"margin": 0.05, "all methods": {"on_each_member's_sign": {"agree": 2, "disagree": 0}, "on_each_pair's_order": {"agree": 1, "disagree": 0}}, "HISS against HSE06": {"on_each_member's_sign": {"agree": 2, "disagree": 0}, "on_each_pair's_order": {"agree": 1, "disagree": 0}, "mean_difference": 0.0, "mean_absolute_difference_as_percent_of_the_mean_size": 3.9, "mean_absolute_difference_in_changes_between_members_as_percent_of_their_mean_size": 7.8}, "r²SCAN against HSE06": {"on_each_member's_sign": {"agree": 2, "disagree": 0}, "on_each_pair's_order": {"agree": 1, "disagree": 0}, "mean_difference": 0.07, "mean_absolute_difference_as_percent_of_the_mean_size": 13.6, "mean_absolute_difference_in_changes_between_members_as_percent_of_their_mean_size": 7.8}}}, {"quantity": "the reaction energy, in eV", "methods_and_checks": ["Plane-wave PAW DFT, with waves that fade out about a cutoff of 510 eV and end at 561, the one k-point (¼, ¼, ¼) and 0.01 eV of Gaussian smearing. A learned potential proposed each route, and r²SCAN and HSE06 each relaxed its ends and its elastic band, unless a member's note says otherwise. The other hybrids are single points on HSE06's path, and the other functionals on r²SCAN's. Each member has its own lowest route, so the partner atoms can differ, as well as what the series changes. A route has a start and an end. Each is this route's own local minimum, with the reactants or the products side by side, and their lowest form can lie well under it. A site alone was relaxed once from the clean stack's structure, with no search for lower forms. Against 10 measured activation energies of H₂'s reaction with dangling bonds and of the H's loss, with zero-point terms, HSE06 was 0.35 eV off on average (16% of their size). That missed our marks, but beat predicting no change between like cases. The others' mean misses were: HISS 0.36 eV (17%), r²SCAN 0.39 eV (18%). At the Si and Ge of a channel, its barriers counted from H₂ in the gas were on average 0.33 eV too low (21%), and its energies to free an H atom 0.48 eV too high (18%). Some of the measured barriers count from H₂ dissolved in the oxide, which could move that first error by 0.1 eV (6%) either way. Those are all in Si, SiGe, SiC or SiO₂, and no other material's, passivant's or step's energy was checked. For SiO₂ on relaxed Si₀.₂₅Ge₀.₇₅(001), the HSE06 barrier for electrons from Si₀.₂₅Ge₀.₇₅ into amorphous SiO₂, as a mean over its interfaces, is 0.81 eV (26%) under one laboratory's measurement. On SiO₂ on relaxed Si₀.₂₅Ge₀.₇₅(001): The alloy's order has two planes of pure Ge and two of half Ge in turn, which a trend with depth will follow."], "members": [{"member": "H in a bond of the channel, with the charge +1", "note": "The step is Ge–H + H in a bond of the channel → bare Ge + H₂, in a cell of charge +1. In r²SCAN another route's start, with the reactants placed otherwise, lies 0.10 eV under this one's, so the barrier from there is that much higher.", "HSE06": 0.18, "HISS": 0.3, "r²SCAN": 0.14}, {"member": "a proton on an anion", "note": "The step is Ge–H + H on an anion → bare Ge + H₂, in a cell of charge +1.", "HSE06": 0.18, "HISS": 0.29, "r²SCAN": 0.01}], "agreement": {"margin": 0.05, "all methods": {"on_each_member's_sign": {"agree": 1, "disagree": 0, "too_close_to_tell": 1}, "on_each_pair's_order": {"agree": 0, "disagree": 0, "too_close_to_tell": 1}}, "HISS against HSE06": {"on_each_member's_sign": {"agree": 2, "disagree": 0}, "on_each_pair's_order": {"agree": 0, "disagree": 0, "too_close_to_tell": 1}, "mean_difference": 0.115, "mean_absolute_difference_as_percent_of_the_mean_size": 63.9, "mean_absolute_difference_in_changes_between_members_as_percent_of_their_mean_size": null}, "r²SCAN against HSE06": {"on_each_member's_sign": {"agree": 1, "disagree": 0, "too_close_to_tell": 1}, "on_each_pair's_order": {"agree": 0, "disagree": 0, "too_close_to_tell": 1}, "mean_difference": -0.105, "mean_absolute_difference_as_percent_of_the_mean_size": 58.3, "mean_absolute_difference_in_changes_between_members_as_percent_of_their_mean_size": null}}}]}